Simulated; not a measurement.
{"formula": "Ca4Al6PoO12", "space_group": "I-43m", "property": "effective masses", "method": {"name": "r²SCAN without spin–orbit coupling or phonons, as the bare bands' conductivity masses, averaged over each edge's carriers at 300 K", "program": "The DFT code and BoltzTraP2 26.3.1"}, "notes": ["The distance to the next band is the least at one k-point, among the states within 0.1 eV of the edge.", "Spin–orbit coupling on its heavy atoms can change the masses markedly.", "The remaining notes are on the crystal's structure and ground state.", "Nearly all the compounds of Po from which the hull is built are copies of like elements' compounds, so a missing competing phase is likelier than usual.", "Without spin–orbit coupling, the gap in r²SCAN of a compound of Pb, Bi or Po can be far wider than the real one, as it is in PbTe and Bi₂Te₃.", "With spin–orbit coupling a gap in r²SCAN is usually too narrow, so it needn't be nearer the real one than the gap without."], "caution": "Some of these results are doubtful; see the notes after them.", "values": {"electron_mass_mₑ": 0.38, "electron_density_of_states_mass_mₑ": 0.37, "effective_density_of_conduction_states_at_300_K_per_cm3": 5.7e+18, "conduction_bottom_at": "Γ", "distance_to_the_next_conduction_band_eV": 1.77, "hole_mass_mₑ": 12, "hole_density_of_states_mass_mₑ": 23, "effective_density_of_valence_states_at_300_K_per_cm3": 2.7e+21, "valence_top_at": "N", "distance_to_the_next_valence_band_eV": 0.0}, "structure": {"cell": {"a": 9.187}, "sites": [["Ca", "8c", 0.2013, 0.2013, 0.2013], ["Al", "12d", 0.25, 0.5, 0], ["Po", "2a", 0, 0, 0], ["O", "24g", 0.1513, 0.1513, 0.4399]], "relaxed_in": "r²SCAN", "starting_structure": "a guess, made by putting other elements into another crystal's structure, with its cell estimated from like compounds, by learned potentials and a fit to DFT's volumes"}, "ground_state": {"method": "r²SCAN", "program": "dft", "energy_above_hull_meV_per_atom": 0, "magnetic_order": "none"}, "notes_on_the_results": {"notes": ["The valence band comes within 0.02 eV of its top at Γ too."], "on_the_method": {"known_error": "We have no test on bands as narrow as its holes', whose masses depend strongly on the functional, and whose real carriers often hop as small polarons."}}, "run_times": {"this_property": ["r²SCAN single point with band energies, 3 runs (23 atoms, 3×3×3 k-mesh): from 11 s (bands at 2 k-points) to 21 s (bands at 16 k-points) on 4 vCPUs, summing to 44 s.", "r²SCAN single point with band energies, 4 runs (23 atoms, 3×3×3 k-mesh): from 10 s (bands at 34 k-points) to 91 s (bands at 320 k-points) on 16 vCPUs, summing to 3.0 min.", "BoltzTraP2, band interpolation and Boltzmann transport (23 atoms, 4 bands, 105 irreducible k-points): 7 s on 4 vCPUs (AMD EPYC).", "Together these used 52 vCPU-minutes."]}}